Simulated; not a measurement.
{"formula": "CuC2S2O6F6", "space_group": "P-1", "property": "Bader charges", "method": {"name": "r²SCAN+rVV10, with Bader's analysis of the density", "program": "our DFT code", "known_error": "In our tests on over 100 crystals, our DFT code's and VASP's mean charges of an element differed by 0.01 e in the median, and by about 0.3 e at most, in perchlorates, where our DFT code's match a calculation with all the electrons."}, "notes": ["A Bader charge is not an oxidation state: in a salt it's usually smaller, and in an alloy it also counts how the atoms share the space.", "Our own script averages the atoms' charges, and gives any maximum of the density on a bond between two like atoms of a non-metal or metalloid to those atoms.", "The remaining notes are on the crystal's structure and ground state.", "r²SCAN binds monovalent Cu in oxides too weakly against divalent Cu and the metal, by about 0.1 eV for each Cu atom in our test against measurement. So it makes Cu₂O unstable against CuO and Cu, though the real one is stable.", "Without a U, the gap in r²SCAN+rVV10 of a compound with moments on an open d shell can be several times too narrow.", "r²SCAN+rVV10 can choose the wrong magnetic order, or give one to a crystal that really has none."], "structure": {"cell": {"a": 4.723, "b": 4.868, "c": 10.525, "alpha": 87.84, "beta": 77.39, "gamma": 61.93}, "sites": [["Cu", "1a", 0, 0, 0], ["C", "2i", 0.4438, 0.7936, 0.336], ["S", "2i", 0.4492, 0.2722, 0.8437], ["O", "2i", 0.1393, 0.2574, 0.8815], ["O", "2i", 0.2747, 0.994, 0.1171], ["O", "2i", 0.4189, 0.5745, 0.869], ["F", "2i", 0.1607, 0.7896, 0.3825], ["F", "2i", 0.3194, 0.4334, 0.6162], ["F", "2i", 0.4133, 0.0675, 0.3706]], "relaxed_in": "r²SCAN+rVV10", "starting_structure": "a measured one from the Crystallography Open Database"}, "values": {"mean_charges_e": {"Cu": 1.38, "C": 1.91, "S": 3.44, "O": -1.35, "F": -0.66}, "mean_basin_volumes_Å3": {"Cu": 8.9, "C": 3.2, "S": 4.9, "O": 14.8, "F": 15.3}}, "ground_state": {"method": "r²SCAN+rVV10", "program": "our DFT code", "energy_above_hull_meV_per_atom": 128, "magnetic_order": "antiferromagnetic"}, "notes_on_the_results": {"notes": ["The remaining notes are on the crystal's structure and ground state.", "Its volume ends 6% smaller than in the measured structure from which it began. The calculation leaves out thermal and zero-point expansion."]}, "run_times": {"this_property": ["Our DFT code, r²SCAN+rVV10 single point with Bader charges (34 atoms, 96 k-points, spin-polarised): 48 s on 16 vCPUs (AMD EPYC)."]}}